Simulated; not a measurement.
{"formula": "ZrGeO4", "space_group": "I4_1/a", "property": "the elastic constants, and the bulk, shear and Young's moduli", "method": {"name": "small strains, starting from the crystal as relaxed in vdW-DF-cx", "program": "VASP 6.6.1", "run_in": "vdW-DF-cx", "as_run": ["VASP strained the relaxed crystal, in vdW-DF-cx."], "in_general": "The cell is strained slightly along each independent direction, its atoms are relaxed, and the elastic constants are read from the stresses, in the ground state's own method and magnetic order. The moduli are Hill's means for a dense polycrystal at 0 K. They say how a perfect crystal gives at first, and nothing of when it yields or breaks. Our DFT code, VASP or ABINIT gives the forces and stresses, and our own scripts fit the constants to them. Outside our DFT code they also relax the atoms, and they correct VASP's stress for its cutoff."}, "notes": ["VASP strained the relaxed crystal, in vdW-DF-cx."], "values": {"bulk_modulus_in_GPa": 222, "shear_modulus_in_GPa": 93, "Young's_modulus_in_GPa": 244}, "structure": {"origin_choice": 2, "cell": {"a": 4.875, "c": 10.561}, "sites": [["Zr", "4a", 0, 0.25, 0.125], ["Ge", "4b", 0, 0.25, 0.625], ["O", "16f", 0.1736, 0.0171, 0.2923]], "relaxed_in": "vdW-DF-cx", "starting_structure": "a measured one from the Crystallography Open Database"}, "notes_on_the_results": {"notes": ["Elastic constants in GPa (atoms relaxed under strains of about 1%, x along a and y in the plane of a and b): C₁₁ = 404, C₁₂ = 173, C₁₃ = 136, C₃₃ = 321, C₄₄ = 76.6, C₆₆ = 94.7, C₁₆ = 25.4.", "A polycrystal, by Hill's mean: bulk modulus 222 GPa, shear modulus 92.6 GPa, Young's modulus 244 GPa, Poisson's ratio 0.32."]}, "run_times": {"this_calculation": ["The learned potential PET-OMat, finite-difference Hessian to precondition DFT's relaxation, 5 runs (12 atoms): 10 to 14 s each on 4 vCPUs (AMD EPYC), summing to 56 s.", "VASP, vdW-DF-cx relaxation in a fixed cell for the elastic constants, 5 runs (12 atoms, 144 k-points): from 68 s (2 steps) to 7.0 min (3 steps) on 16 vCPUs, summing to 24 min.", "Together these used 6.4 vCPU-hours."]}}